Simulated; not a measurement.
{"formula": "Na2TlTiBr6", "space_group": "P1", "property": "Bader charges", "method": {"name": "r²SCAN+U+rVV10 (U = 1.4 eV on Ti), with Bader's analysis of the density", "program": "our DFT code", "known_error": "In our tests on over 100 crystals, our DFT code's and VASP's mean charges of an element differed by 0.01 e in the median, and by about 0.3 e at most, in perchlorates, where our DFT code's match a calculation with all the electrons."}, "notes": ["A Bader charge is not an oxidation state: in a salt it's usually smaller, and in an alloy it also counts how the atoms share the space.", "Our own script averages the atoms' charges, and gives any maximum of the density on a bond between two like atoms of a non-metal or metalloid to those atoms.", "The values leave out spin–orbit coupling.", "The remaining notes are on the crystal's structure and ground state.", "In our tests on five chlorides and bromides, the gap in r²SCAN with a U was up to 1.5 eV too narrow.", "r²SCAN+U+rVV10 can choose the wrong magnetic order, or give one to a crystal that really has none.", "A U can give moments to a compound with one d electron that really has none, as it does the metal SrVO₃, and VO₂, whose ions really pair.", "With a U, an order of the d orbitals can distort a crystal far more than it really does."], "caution": "The crystal's structure or ground state is in some doubt; see the notes after the results.", "values": {"mean_charges_e": {"Na": 0.88, "Tl": 0.69, "Ti": 1.82, "Br": -0.71}, "mean_basin_volumes_Å3": {"Na": 9.6, "Tl": 32.5, "Ti": 10.6, "Br": 39.7}}, "structure": {"cell": {"a": 7.206, "b": 7.262, "c": 7.841, "alpha": 90.39, "beta": 117.07, "gamma": 119.55}, "sites": [["Na", "1a", 0, 0, 0], ["Na", "1a", 0.0436, 0.526, 0.5633], ["Tl", "1a", 0.4152, 0.707, 0.1254], ["Ti", "1a", 0.383, 0.1916, 0.5704], ["Br", "1a", 0.1784, 0.3721, 0.3289], ["Br", "1a", 0.2243, 0.262, 0.7877], ["Br", "1a", 0.5264, 0.1553, 0.3291], ["Br", "1a", 0.5277, 0.97, 0.789], ["Br", "1a", 0.8227, 0.5664, 0.7864], ["Br", "1a", 0.9579, 0.8083, 0.3286]], "relaxed_in": "r²SCAN+U+rVV10 (U = 1.4 eV on Ti)", "starting_structure": "a calculated one from the Alexandria database"}, "ground_state": {"method": "r²SCAN+U+rVV10", "program": "our DFT code", "energy_above_hull_meV_per_atom": 42, "magnetic_order": "ferromagnetic", "kind_of_order_is_decided_in_this_method": false}, "notes_on_the_results": {"notes": ["The remaining notes are on the crystal's structure and ground state.", "The crystal's relaxation began in space group R3 with 10 atoms in the primitive cell, and didn't keep that symmetry.", "The magnetic order is undecided, since the lowest states are too close to rank with confidence. The spins lie 7.2 Å or more apart and hardly couple, so they would be paramagnetic at all but the lowest temperatures.", "The gap depends on the order: in r²SCAN+U+rVV10 and on the same k-points, another state, with opposed spins and no net moment, has a gap that is 0.16 eV wider."]}, "run_times": {"this_property": ["Our DFT code, r²SCAN+U+rVV10 single point with Bader charges (10 atoms, 144 k-points, spin-polarised): 86 s on 16 vCPUs (Intel Xeon)."]}}